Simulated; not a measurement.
{"material": "amorphous SiO₂/largely crystalline HfO₂ with an oxide layer of 75% Ca and 25% Nb", "family": "dipole layers between amorphous silica and largely crystalline hafnia", "design": {"dopant": "Nb", "codopant": "Ca", "share": 75}, "added_cations_1e14_per_cm2": {"Ca": 5.44, "Nb": 1.81}, "method": "Learned potentials made this structure. NEP89 quenched the two films, and PET-MAD relaxed them, and then, with every mass set to 25 u, melted the middle of the stack at 5000 K, held it at 3200 K for 4.5 ps, cooled it to 1400 K in 9 ps and then to 100 K, and relaxed it. r²SCAN at 500 eV (PAW, Γ point, dipole correction) then relaxed it for up to 12 steps, towards 0.12 eV/Å. Atoms tagged 0 stayed where the potentials put them, and those tagged 2 moved as one body. The undoped stacks' and crystalline oxides' values were calculated beforehand in the DFT code, with the same PAW files. A threshold shift is the vacuum step of a blank, which is the same stack with a layer of HfO₂, less this stack's.", "check_against_measurements": "This method missed its check: for six elements, differences between mean shifts were 0.32 V off, where 0.25 was allowed and predicting no change gives 0.44. That supports a large change's direction, and not its size. The other quantities are unchecked. No measured shift was compared for Ca. No measured shift was compared for Nb.", "limits": "There is no silicon channel, gate metal or fixed charge, and the layer was put at the interface by hand. The potentials have no explicit long-range electrostatics. PET-MAD's energies favour large dipoles more than r²SCAN's do, so it probably exaggerates differences between layers. The slab's free faces can set its gap. The melt's height is fixed by an assumed volume for each oxide, which the added thickness mostly repeats.", "note": "This is one small glass. Its step scatters from glass to glass by 0.6 to 1.2 V, depending on the layer, so only the mean of many is a prediction. A state's shares are as the DFT code divides it among the atoms, and another division would give other shares.", "zero_of_the_shifts": "The blank only adds HfO₂ to HfO₂, which should shift nothing, yet its vacuum step lies 0.26 ± 0.05 V from that of the stack with no layer, for an unknown cause. So the zero of these shifts is unsure by about that much, and those from the blank were mostly more negative than the measured ones.", "threshold_shift_of_all_cells_V": {"mean": -0.777, "standard_error": 0.077, "cells": 128, "mean_from_the_stack_with_no_layer": -0.513}, "r2SCAN": {"vacuum_step_hafnia_less_silica_eV": -1.801, "slab_gap_eV": 3.11, "highest_filled_state_shares": {"O": 0.94, "Si": 0.04, "Hf": 0.0, "Nb": 0.0, "Ca": 0.02}, "lowest_empty_state_shares": {"O": 0.32, "Si": 0.0, "Hf": 0.04, "Nb": 0.62, "Ca": 0.02}, "threshold_shift_V": 0.794, "largest_force_left_eV_per_angstrom": 0.091, "dopants": {"Ca": {"effective_coordination_number": 4.63, "oxygen_bond_angstrom": 2.316, "share_of_its_oxygens_on_Si": 0.48, "share_of_its_oxygens_on_Hf": 0.48}, "Nb": {"effective_coordination_number": 4.52, "oxygen_bond_angstrom": 1.901, "share_of_its_oxygens_on_Si": 0.11, "share_of_its_oxygens_on_Hf": 0.56}}, "Si_O_Si_bridges": 41, "oxygens_on_one_Si": 14, "O_O_bonds": 0}, "structure_from_the_learned_potentials": {"cell_angstrom": [10.5, 10.5, 29.0], "elements": "O Si O Si O O O O O O Si O Si O O O O Si O Si O O O Si O O Si O O O O Si Si Si O O Si O Si O O O O O O O Si Si Si O Si O Si Si O Si O O O O Si O Si Si O O O O O O Si O O Hf O O Hf Hf Hf Hf O Hf O O Hf O Hf Hf Hf Hf O Hf O O O Hf O O Hf Hf O O O O O O O O O O O Hf Hf O O O O O Hf O Hf Hf O Hf Hf O O O Hf O O O O O O O Hf O O O O O O O Nb Ca Ca O O Ca O Ca Nb O O O O O Ca O O O Ca", "tags": "0111001110100100101001000110011000001110001100011101000001111011111110112112122221121222211112211221122221221212112122212112111222211211111212111111111111111111111", "positions_angstrom": [[3.092, 1.121, 7.656], [0.675, 9.268, 10.356], [4.16, 8.456, 10.303], [5.276, 9.56, 10.641], [2.183, 6.984, 5.865], [3.866, 6.94, 7.906], [2.186, 1.89, 9.923], [9.976, 8.358, 9.67], [10.362, 1.798, 12.776], [9.058, 6.115, 8.574], [3.366, 1.632, 11.053], [5.565, 9.463, 7.498], [1.804, 0.98, 8.622], [0.101, 6.087, 10.701], [3.583, 2.873, 5.842], [0.832, 9.074, 6.504], [8.524, 1.687, 10.666], [8.568, 6.41, 7.064], [4.505, 0.539, 10.557], [7.041, 9.083, 8.059], [3.903, 4.361, 8.139], [2.422, 6.458, 18.038], [1.005, 6.893, 8.177], [4.42, 4.039, 6.625], [9.868, 6.897, 6.174], [4.983, 0.282, 17.602], [6.574, 5.442, 10.696], [9.535, 0.22, 5.495], [8.294, 2.97, 8.125], [8.313, 0.185, 12.94], [5.967, 9.458, 12.066], [8.001, 0.454, 6.028], [0.483, 0.132, 6.23], [3.167, 1.306, 6.051], [6.786, 10.088, 5.29], [8.024, 4.979, 6.441], [1.97, 4.758, 13.601], [7.518, 6.624, 11.117], [10.32, 4.664, 11.461], [7.524, 7.674, 7.306], [7.779, 2.079, 5.85], [0.487, 0.898, 7.677], [6.689, 9.236, 9.663], [9.18, 4.626, 12.545], [7.997, 10.326, 7.557], [5.934, 3.531, 6.832], [3.774, 6.914, 6.261], [8.524, 3.099, 9.771], [4.725, 3.852, 12.566], [1.638, 8.291, 11.184], [7.532, 3.424, 6.773], [5.788, 8.544, 16.473], [3.947, 5.738, 9.012], [5.308, 9.598, 5.901], [4.627, 8.132, 5.55], [0.841, 7.464, 6.653], [4.285, 0.281, 5.483], [7.314, 4.032, 10.282], [4.108, 3.062, 11.281], [1.648, 10.014, 9.331], [9.308, 0.934, 11.91], [4.343, 5.45, 5.797], [10.322, 6.789, 9.309], [5.405, 10.104, 16.13], [9.993, 3.69, 10.157], [3.538, 7.373, 12.672], [1.276, 4.401, 12.183], [2.996, 6.133, 10.262], [10.226, 10.215, 11.266], [1.712, 0.873, 5.419], [3.11, 7.533, 11.171], [5.74, 5.039, 12.075], [3.75, 3.041, 21.703], [6.608, 8.081, 18.239], [2.727, 4.618, 19.986], [8.95, 8.287, 23.658], [9.19, 9.995, 19.492], [10.247, 3.036, 23.286], [2.336, 8.288, 22.185], [4.999, 3.036, 23.287], [6.471, 10.036, 21.895], [1.4, 1.732, 13.941], [8.958, 2.227, 15.173], [9.0, 6.536, 21.7], [6.515, 1.35, 18.484], [8.95, 1.289, 23.657], [10.247, 6.536, 23.285], [10.248, 10.035, 23.286], [7.584, 1.286, 22.182], [1.362, 8.277, 18.208], [10.385, 9.914, 17.783], [3.752, 2.832, 19.594], [5.422, 3.294, 18.475], [8.999, 10.035, 21.7], [3.701, 8.289, 23.661], [9.289, 3.009, 19.601], [10.372, 1.325, 19.397], [3.701, 4.793, 23.662], [2.335, 4.79, 22.186], [3.84, 10.085, 19.533], [6.729, 0.432, 15.672], [0.891, 4.787, 23.708], [3.701, 1.29, 23.66], [8.951, 4.788, 23.658], [1.222, 6.538, 21.897], [5.512, 6.27, 18.151], [9.001, 3.037, 21.699], [6.144, 8.286, 23.706], [1.609, 3.522, 14.613], [6.472, 3.036, 21.897], [4.312, 10.122, 14.961], [4.998, 10.036, 23.287], [1.189, 1.097, 17.734], [7.901, 8.22, 20.02], [6.143, 1.286, 23.708], [7.82, 4.74, 19.926], [1.222, 3.037, 21.898], [1.222, 10.038, 21.898], [7.585, 4.786, 22.182], [7.892, 1.337, 20.062], [2.334, 1.288, 22.186], [9.254, 6.556, 19.559], [10.39, 8.228, 19.661], [7.584, 8.287, 22.183], [6.758, 4.805, 18.086], [2.537, 8.463, 19.974], [2.47, 10.064, 17.967], [3.75, 10.038, 21.702], [4.998, 6.536, 23.286], [6.471, 6.536, 21.895], [3.75, 6.539, 21.702], [0.025, 6.486, 17.617], [7.99, 2.846, 17.997], [0.893, 8.287, 23.71], [5.678, 2.931, 13.47], [2.556, 1.25, 20.033], [1.44, 4.762, 18.374], [5.134, 1.218, 19.922], [2.424, 2.927, 18.009], [0.893, 1.286, 23.71], [7.619, 10.053, 18.194], [6.143, 4.785, 23.708], [0.976, 0.95, 15.734], [2.756, 1.224, 12.524], [0.146, 6.858, 15.608], [3.953, 6.677, 19.579], [8.038, 8.63, 11.559], [7.996, 6.556, 18.009], [9.81, 5.048, 15.422], [3.374, 8.048, 14.666], [1.518, 6.155, 14.333], [8.893, 10.375, 15.306], [9.04, 3.59, 16.283], [9.408, 7.984, 14.98], [10.441, 3.314, 17.647], [7.305, 4.47, 16.16], [1.476, 8.131, 16.111], [5.191, 8.626, 19.479], [7.407, 4.504, 13.662], [5.489, 5.76, 9.547], [3.575, 4.618, 13.426], [10.447, 4.804, 19.754], [5.941, 0.699, 13.468]]}, "structure_after_r2SCAN": {"cell_angstrom": [10.5, 10.5, 29.0], "elements": "O Si O Si O O O O O O Si O Si O O O O Si O Si O O O Si O O Si O O O O Si Si Si O O Si O Si O O O O O O O Si Si Si O Si O Si Si O Si O O O O Si O Si Si O O O O O O Si O O Hf O O Hf Hf Hf Hf O Hf O O Hf O Hf Hf Hf Hf O Hf O O O Hf O O Hf Hf O O O O O O O O O O O Hf Hf O O O O O Hf O Hf Hf O Hf Hf O O O Hf O O O O O O O Hf O O O O O O O Nb Ca Ca O O Ca O Ca Nb O O O O O Ca O O O Ca", "tags": "0111001110100100101001000110011000001110001100011101000001111011111110112112122221121222211112211221122221221212112122212112111222211211111212111111111111111111111", "positions_angstrom": [[3.092, 1.121, 7.656], [0.715, 9.221, 10.331], [4.19, 8.454, 10.283], [5.308, 9.561, 10.604], [2.183, 6.984, 5.865], [3.866, 6.94, 7.906], [2.209, 1.891, 9.904], [10.006, 8.283, 9.707], [10.451, 1.799, 12.515], [9.058, 6.115, 8.574], [3.447, 1.618, 10.961], [5.565, 9.463, 7.498], [1.804, 0.98, 8.622], [0.21, 5.965, 10.639], [3.583, 2.873, 5.842], [0.832, 9.074, 6.504], [8.474, 1.645, 10.621], [8.568, 6.41, 7.064], [4.563, 0.531, 10.423], [7.041, 9.083, 8.059], [3.903, 4.361, 8.139], [2.527, 6.097, 17.557], [1.005, 6.893, 8.177], [4.42, 4.039, 6.625], [9.868, 6.897, 6.174], [4.977, -0.069, 17.31], [6.586, 5.45, 10.627], [9.535, 0.22, 5.495], [8.294, 2.97, 8.125], [8.392, 0.117, 12.875], [6.008, 9.488, 12.023], [8.001, 0.454, 6.028], [0.483, 0.132, 6.23], [3.167, 1.306, 6.051], [6.786, 10.088, 5.29], [8.024, 4.979, 6.441], [2.047, 4.566, 13.416], [7.581, 6.54, 11.207], [10.455, 4.51, 11.342], [7.524, 7.674, 7.306], [7.779, 2.079, 5.85], [0.487, 0.898, 7.677], [6.717, 9.199, 9.656], [9.362, 4.502, 12.469], [7.997, 10.326, 7.557], [5.934, 3.531, 6.832], [3.774, 6.914, 6.261], [8.52, 3.065, 9.748], [4.836, 3.819, 12.465], [1.688, 8.283, 11.199], [7.532, 3.424, 6.773], [5.938, 8.373, 15.992], [3.947, 5.738, 9.012], [5.308, 9.598, 5.901], [4.627, 8.132, 5.55], [0.841, 7.464, 6.653], [4.285, 0.281, 5.483], [7.341, 4.032, 10.281], [4.225, 3.025, 11.183], [1.668, 9.994, 9.308], [9.331, 0.896, 11.816], [4.343, 5.45, 5.797], [10.346, 6.731, 9.306], [5.5, 9.949, 15.828], [10.032, 3.585, 10.046], [3.647, 7.294, 12.616], [1.436, 4.15, 11.974], [3.016, 6.114, 10.264], [10.23, 10.166, 11.19], [1.712, 0.873, 5.419], [3.159, 7.521, 11.148], [5.674, 5.115, 11.958], [3.867, 2.661, 21.24], [6.72, 7.732, 17.766], [2.847, 4.251, 19.527], [9.068, 7.907, 23.194], [9.279, 9.651, 19.065], [10.364, 2.656, 22.822], [2.453, 7.909, 21.722], [5.116, 2.657, 22.824], [6.588, 9.657, 21.432], [1.428, 1.615, 13.741], [9.244, 1.854, 14.851], [9.117, 6.156, 21.236], [6.632, 1.025, 17.982], [9.067, 0.909, 23.194], [10.364, 6.156, 22.822], [10.366, 9.656, 22.823], [7.701, 0.906, 21.719], [1.446, 7.919, 17.839], [10.462, 9.594, 17.376], [3.892, 2.454, 19.14], [5.537, 2.946, 18.029], [9.116, 9.655, 21.237], [3.818, 7.909, 23.198], [9.399, 2.678, 19.15], [10.48, 0.983, 19.021], [3.818, 4.413, 23.198], [2.452, 4.41, 21.723], [3.978, 9.708, 19.108], [6.772, 0.484, 15.702], [1.009, 4.407, 23.244], [3.818, 0.91, 23.197], [9.068, 4.408, 23.195], [1.339, 6.158, 21.433], [5.595, 5.945, 17.583], [9.118, 2.657, 21.236], [6.261, 7.906, 23.242], [1.641, 3.39, 14.487], [6.59, 2.656, 21.434], [4.48, 10.085, 14.63], [5.116, 9.656, 22.823], [1.359, 0.753, 17.443], [7.98, 7.842, 19.553], [6.26, 0.906, 23.245], [7.925, 4.387, 19.465], [1.339, 2.657, 21.435], [1.339, 9.659, 21.434], [7.702, 4.406, 21.719], [7.993, 0.977, 19.579], [2.451, 0.908, 21.723], [9.361, 6.21, 19.1], [10.481, 7.902, 19.291], [7.701, 7.907, 21.719], [6.84, 4.471, 17.605], [2.665, 8.056, 19.548], [2.569, 9.663, 17.568], [3.867, 9.658, 21.239], [5.115, 6.156, 22.822], [6.588, 6.156, 21.432], [3.868, 6.16, 21.238], [0.105, 6.247, 17.262], [8.11, 2.528, 17.542], [1.01, 7.907, 23.246], [5.914, 2.991, 13.299], [2.652, 0.877, 19.546], [1.568, 4.402, 17.925], [5.254, 0.873, 19.5], [2.552, 2.572, 17.568], [1.01, 0.906, 23.246], [7.747, 9.665, 17.735], [6.26, 4.406, 23.244], [1.143, 0.648, 15.445], [2.859, 1.172, 12.421], [0.165, 6.644, 15.237], [4.074, 6.287, 19.101], [8.069, 8.613, 11.531], [8.091, 6.197, 17.544], [9.86, 4.853, 15.144], [3.528, 7.995, 14.564], [1.495, 5.988, 13.972], [9.053, 10.07, 15.274], [9.157, 3.276, 15.872], [9.388, 7.77, 14.639], [10.541, 2.989, 17.254], [7.397, 4.118, 15.714], [1.507, 7.896, 15.755], [5.302, 8.225, 19.008], [7.518, 4.867, 13.4], [5.534, 5.808, 9.467], [3.654, 4.46, 13.379], [10.572, 4.471, 19.317], [6.157, 0.791, 13.34]]}, "run_times": ["melt and quench of 2 cells with the learned potential PET-MAD, 64 runs (163 atoms): 3,437 to 7,328 s each on 4 vCPUs (AMD EPYC).", "r²SCAN relaxation, 128 runs (163 atoms): 124 to 927 s each on 16 vCPUs (AMD EPYC, Intel Xeon).", "HSE06 single point, 4 runs (163 atoms): 582 to 1,084 s each on 16 vCPUs (AMD EPYC, Intel Xeon)."]}